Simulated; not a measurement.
{"formula": "SrHgO2", "space_group": "R-3m", "property": "Seebeck coefficient against doping and temperature", "of": {"carriers": "holes"}, "method": {"name": "Boltzmann equation at a constant relaxation time, on HSE06's bands with spin–orbit coupling, as our own script fitted them to its levels and r²SCAN's", "program": "The DFT code and BoltzTraP2 26.3.1", "known_error": "In our only tests with gaps over 1 eV in r²SCAN, on three oxides and TiCoSb, whose gaps reach 2.2 eV, it fell short of all 14 measured coefficients, typically by a third."}, "notes": ["BoltzTraP2 interpolated the bands from 310 k-points that symmetry leaves distinct, and misses further points near the edges by about 1 meV.", "Each mass is that of one parabolic band with as many holes and the same conductivity or Seebeck coefficient.", "The values without an axis are for grains of all orientations side by side.", "While one sign of carrier conducts, the coefficient depends on how the relaxation time changes with energy, and not on its length. The second set of values has scattering in proportion to the density of states, which in doped crystals missed measurements by more, nearly always falling short, and sometimes had the wrong sign.", "Doping only moves the Fermi level in the static crystal's bands, which is crude at 10²¹ per cm³. Phonon drag and polarons are left out, and whether the crystal can be so doped or so heated isn't calculated.", "The remaining notes are on the crystal's structure and ground state.", "A measured crystal that otherwise matches it is reported with a distortion to a lower symmetry, which the calculated one lacks.", "The gap in r²SCAN is typically 20 to 30% too narrow, by our tests."], "caution": "Some of these results are doubtful; see the notes after them.", "values": {"net_doping_per_cm3": [1e+18, 1e+19, 1e+20, 1e+21], "seebeck_coefficient_microvolt_per_K": {"300 K": [578, 382, 206, 106], "600 K": [738, 540, 349, 191], "900 K": [824, 626, 430, 247]}, "seebeck_coefficient_with_scattering_by_density_of_states_microvolt_per_K": {"300 K": [486, 291, 118, 24], "600 K": [609, 411, 221, 74], "900 K": [694, 496, 301, 130]}, "seebeck_coefficient_by_axis_microvolt_per_K": {"a": {"300 K": [564, 368, 196, 112], "600 K": [736, 538, 348, 194], "900 K": [824, 626, 430, 247]}, "c": {"300 K": [586, 390, 212, 103], "600 K": [739, 542, 349, 190], "900 K": [824, 626, 430, 246]}}, "conductivity_over_relaxation_time_1e18_per_ohm_m_s": {"300 K": [0.018, 0.18, 1.7, 15], "600 K": [0.015, 0.15, 1.5, 14], "900 K": [0.013, 0.13, 1.3, 12]}, "conductivity_over_relaxation_time_by_axis_1e18_per_ohm_m_s": {"a": {"300 K": [0.01, 0.1, 0.93, 7.8], "600 K": [0.0081, 0.081, 0.8, 7.3], "900 K": [0.0068, 0.068, 0.67, 6.4]}, "c": {"300 K": [0.033, 0.33, 3.3, 30], "600 K": [0.029, 0.29, 2.9, 26], "900 K": [0.024, 0.24, 2.4, 23]}}, "fermi_level_below_the_valence_band_top_eV": {"300 K": [-0.1, -0.04, 0.03, 0.15], "600 K": [-0.28, -0.16, -0.04, 0.11], "900 K": [-0.5, -0.33, -0.15, 0.05]}, "conductivity_mass_in_electron_masses": {"300 K": [1.6, 1.6, 1.7, 1.9], "600 K": [1.9, 1.9, 1.9, 2.1], "900 K": [2.2, 2.2, 2.2, 2.4]}, "seebeck_mass_in_electron_masses": {"300 K": [1.9, 1.9, 2.2, 3.9], "600 K": [3.3, 3.3, 3.5, 4.5], "900 K": [4.3, 4.3, 4.4, 4.8]}, "highest_power_factor_over_relaxation_time_1e10_W_per_m_K2_s": {"300 K": 17, "600 K": 50, "900 K": 72}, "doping_at_that_power_factor_per_cm3": {"300 K": 1e+21, "600 K": 1e+21, "900 K": 1e+21}, "seebeck_coefficient_at_that_power_factor_microvolt_per_K": {"300 K": 106, "600 K": 191, "900 K": 247}, "gap_of_these_bands_eV": 3.96}, "structure": {"cell": {"a": 3.833, "c": 19.06}, "sites": [["Sr", "3a", 0, 0, 0], ["Hg", "3b", 0, 0, 0.5], ["O", "6c", 0, 0, 0.3969]], "relaxed_in": "r²SCAN", "starting_structure": "a calculated one from the Materials Project"}, "ground_state": {"method": "r²SCAN", "program": "dft", "energy_above_hull_meV_per_atom": 0, "magnetic_order": "none"}, "notes_on_the_results": {"notes": ["The bands are r²SCAN's, corrected by a fit to HSE06's own levels at 58 k-points. Near the edges the fit misses a point that is left out of it by about 2 meV, on average.", "The bands have a gap of 3.96 eV, against a gap of 2.82 eV in r²SCAN with spin–orbit coupling.", "Within 0.3 eV of their top, the valence bands have maxima at the zone-boundary point k = (0, 0, 1.5) (one valley) and at the zone-boundary point k = (0, 0, 1.5) (one valley, 0.12 eV lower). Here k is in the reciprocal axes of the conventional cell. Valleys with a barrier of under 15 meV between them count as one.", "The highest power factor is sought among the dopings of 10¹⁷ to 10²¹ per cm³ that give the coefficient the carriers' own sign, and leave the Fermi level within 0.5 eV of the gap. At 300, 600 and 900 K it is still rising at one of those limits."]}, "run_times": {"this_property": ["r²SCAN+SOC single point with band energies, 5 runs (4 atoms, 108 k-points): from 7 s (bands at 10 k-points) to 17 s (bands at 67 k-points) on 4 vCPUs, summing to 62 s.", "r²SCAN+SOC single point with band energies (4 atoms, 108 k-points, bands at 133 k-points): 7 s on 16 vCPUs (AMD EPYC).", "Gaussian-process model of a hybrid's correction to the bands, 3 runs: 1 s each on 4 vCPUs (AMD EPYC), summing to 3 s.", "HSE06+SOC single point with band energies, 2 runs (4 atoms, 64 k-points, light settings): 32 s (bands at 20 k-points) and 35 s (bands at 28 k-points) on 16 vCPUs (AMD EPYC).", "BoltzTraP2, band interpolation and Boltzmann transport (4 atoms, 5 bands, 310 irreducible k-points): 6 s on 4 vCPUs (AMD EPYC).", "BoltzTraP2, band interpolation and search for valleys (4 atoms, 5 bands, 310 irreducible k-points): 5 s on 4 vCPUs (AMD EPYC).", "Together these used 25 vCPU-minutes."]}}